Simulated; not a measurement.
{"formula": "CaPt2Sn2", "space_group": "P2_1/m", "property": "Bader charges", "method": {"name": "r²SCAN, with Bader's analysis of the density", "program": "our DFT code", "known_error": "In our tests on over 100 crystals, our DFT code's and VASP's mean charges of an element differed by 0.01 e in the median, and by about 0.3 e at most, in perchlorates, where our DFT code's match a calculation with all the electrons."}, "notes": ["Sites are numbered by element in the order of the structure's list, and are given only where an element's atoms differ by 0.05 e or more.", "A Bader charge is not an oxidation state: in a salt it's usually smaller, and in an alloy it also counts how the atoms share the space.", "Our own script averages the atoms' charges, and gives any maximum of the density on a bond between two like atoms of a non-metal or metalloid to those atoms.", "Electrons between the atoms, as in an electride, count as an atom's unless the density has a maximum there.", "The values leave out spin–orbit coupling."], "structure": {"cell": {"a": 4.775, "b": 4.596, "c": 10.277, "beta": 94.92}, "sites": [["Ca", "2e", 0.2404, 0.25, 0.2435], ["Pt", "2e", 0.2827, 0.25, 0.6292], ["Pt", "2e", 0.8281, 0.25, 0.0047], ["Sn", "2e", 0.3095, 0.25, 0.885], ["Sn", "2e", 0.7589, 0.25, 0.505]], "relaxed_in": "r²SCAN", "starting_structure": "a calculated one, made by putting other elements into a structure from the Materials Project or the Crystallography Open Database and relaxing it with the learned potential PET-OMat"}, "values": {"mean_charges_e": {"Ca": 1.48, "Pt": -1.3, "Sn": 0.56}, "charges_of_unlike_sites_e": {"Pt1": -1.47, "Pt2": -1.13, "Sn1": 0.63, "Sn2": 0.5}, "mean_basin_volumes_Å3": {"Ca": 14.9, "Pt": 27.3, "Sn": 21.4}}, "ground_state": {"method": "r²SCAN", "program": "our DFT code", "energy_above_hull_meV_per_atom": 35, "magnetic_order": "none"}, "run_times": {"this_property": ["Our DFT code, r²SCAN single point with Bader charges (10 atoms, 432 k-points): 14 s on 16 vCPUs (AMD EPYC)."]}}